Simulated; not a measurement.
{"formula": "BiGaGeO5", "space_group": "C2/c", "property": "relaxed structure and formation energy", "method": {"name": "r²SCAN", "program": "dft", "known_error": "On oxides and halides in our tests, it missed measured formation enthalpies by 0.07 eV per atom and volumes by 1% on average. Its competing phases and elements may have used any of our builds. Put on one zero, their energies agreed within 0.13 meV per atom in nine of ten, but about one magnetic run in fifty ended in another state."}, "notes": ["The values with spin–orbit coupling rest on a further run, with no atom moved. All the others leave it out. In our tests on four compounds of Pb, formation energies lay 0.12 eV per atom below measured enthalpies on average without the coupling, and 0.03 below with it.", "The hull is built from a list of measured and predicted phases of these elements, in the same method. Most of those were relaxed by a learned potential and then loosely by DFT, which in a few left the potential's cell as it was.", "Without spin–orbit coupling, which lowers free atoms of Tl, Pb, Bi and Po, the cohesive energy is too high.", "A label such as O1 counts that element's sites, in the structure's order.", "Our list of phases has no other structure of this formula, so none was compared.", "With spin–orbit coupling a gap in r²SCAN is usually too narrow, so it needn't be nearer the real one than the gap without."], "caution": "Some of these results are doubtful; see the notes after them.", "values": {"formation_energy_eV_per_atom": -1.735, "energy_above_hull_meV_per_atom": 39, "cohesive_energy_eV_per_atom": 4.64, "band_gap_eV": 3.08, "gap_is_direct": false, "least_direct_gap_eV": 3.1, "density_g_per_cm3": 7.33, "volume_Å3_per_atom": 12.22, "magnetic_order": "none", "formation_energy_with_spin_orbit_eV_per_atom": -1.672, "band_gap_with_spin_orbit_eV": 2.67, "least_direct_gap_with_spin_orbit_eV": 2.69, "dimensions_of_bonding": 3, "is_polar": false, "nearest_neighbours_Å": {"Ge–O": 1.74, "Ga–O": 1.88, "Bi–O": 2.16}, "neighbours": {"Bi": "7 O (1 at 2.16 and 6 at 2.42 to 2.71 Å) [2 more O at 3.13 Å]", "Ga": "6 O (2 at 1.88, 2 at 2.02 and 2 at 2.08 Å) [GaO₆ octahedron, uneven bonds, angles 83 to 97°]", "Ge": "4 O (2 at 1.74 and 2 at 1.78 Å) [GeO₄ tetrahedron, angles 105 to 114°]", "O1": "2 Ga at 1.88 Å (137° apart) and 1 Bi at 2.16 Å", "O2": "1 Ge at 1.78 Å, 1 Ga at 2.08 Å (Ge–O–Ga 125°) and 2 Bi at 2.42 and 2.49 Å", "O3": "1 Ge at 1.74 Å, 1 Ga at 2.02 Å (Ge–O–Ga 137°) and 1 Bi at 2.71 Å"}, "shortest_distances_of_other_pairs_Å": {"Bi–Ge": 3.29, "Bi–Ga": 3.34, "Ga–Ge": 3.42, "Ga–Ga": 3.49, "Bi–Bi": 3.97}, "lowest_mixture_of_other_formulas": [{"formula": "Bi4Ge3O12", "space_group": "I-43d", "share_of_atoms": 0.594, "formation_energy_eV_per_atom": -1.602, "structure_is_from": "the Materials Project"}, {"formula": "Ga2O3", "space_group": "C2/m", "share_of_atoms": 0.312, "formation_energy_eV_per_atom": -2.087, "structure_is_from": "the Materials Project"}, {"formula": "GeO2", "space_group": "P4_2/mnm", "share_of_atoms": 0.094, "formation_energy_eV_per_atom": -1.818, "structure_is_from": "the Materials Project"}], "energy_above_that_mixture_meV_per_atom": 39}, "structure": {"cell": {"a": 6.681, "b": 9.073, "c": 6.985, "beta": 112.54}, "sites": [["Bi", "4e", 0, 0.3136, 0.25], ["Ga", "4a", 0, 0, 0], ["Ge", "4e", 0, 0.6758, 0.25], ["O", "4e", 0, 0.076, 0.25], ["O", "8f", 0.1097, 0.2107, 0.6069], ["O", "8f", 0.192, 0.4332, 0.9364]], "relaxed_in": "r²SCAN", "before_relaxation": {"source": "a calculated one from the Alexandria database", "space_group": "C2/c", "cell": {"a": 6.766, "b": 9.183, "c": 7.055, "beta": 112.62}, "sites": [["Bi", "4e", 0, 0.3153, 0.25], ["Ga", "4a", 0, 0, 0], ["Ge", "4e", 0, 0.6743, 0.25], ["O", "4e", 0, 0.0758, 0.25], ["O", "8f", 0.1094, 0.2122, 0.6064], ["O", "8f", 0.1892, 0.437, 0.9357]]}}, "notes_on_the_results": {"notes": ["A learned potential took the relaxation's first steps, and DFT finished it. Its relaxation looked for no distortion of lower symmetry, except any that an order of spins or orbitals brings. A separate calculation of its harmonic phonons, in the same method, gave an imaginary mode. That may mean that the crystal would distort at 0 K. These values are for the structure as given.", "Through its 7 O, Bi shares edges with 2 Bi, 4 Ga and 1 Ge, and corners with 4 Ge. Through its 6 O, Ga shares edges with 4 Bi, and corners with 2 Ga (Ga–O–Ga 137°) and 4 Ge. Through its 4 O, Ge shares an edge with 1 Bi, and corners with 4 Bi and 4 Ga.", "The formation energy is relative to rhombohedral Bi, α-Ga, diamond Ge and O₂ molecules.", "No moments survive from a start with parallel spins.", "The band gap is indirect, from Γ to a point near k = (0.19, 0, −0.19). At their nearest, the two edges' k-points lie 0.21 Å⁻¹ apart. The least direct gap lies at a point near k = (0.14, 0, −0.17). Here k is in the reciprocal axes of the conventional cell.", "Without spin–orbit coupling, a wide gap in r²SCAN of an oxide of Bi is typically within about 10% of the measured edge of absorption."]}, "run_times": {"relaxation_and_ground_state": ["The learned potential PET-MAD, first guess at the structure, which DFT may not use (16 atoms): 15 s on 4 vCPUs (Intel Xeon).", "r²SCAN single point, 2 runs (16 atoms): 6 s (36 k-points) and 11 s (48 k-points, spin-polarised) on 4 vCPUs (AMD EPYC).", "r²SCAN single point (16 atoms, 192 k-points): 10 s on 16 vCPUs (AMD EPYC).", "r²SCAN relaxation (16 atoms, 48 k-points, 6 steps): 8 s on 16 vCPUs (AMD EPYC).", "r²SCAN single point with band energies (16 atoms, 48 k-points, bands at 117 k-points): 8 s on 16 vCPUs (AMD EPYC).", "r²SCAN single point with band energies (16 atoms, 48 k-points, bands at 24 k-points): 11 s on 4 vCPUs (AMD EPYC).", "r²SCAN+SOC single point with band energies, 2 runs (16 atoms, 36 k-points): 13 s (with a search for the band edges over many further k-points) and 17 s (bands at 13 k-points) on 16 vCPUs (AMD EPYC).", "Together these used 18 vCPU-minutes."]}}